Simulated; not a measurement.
{"formula": "Fe3Ni", "space_group": "P4/mmm", "property": "magnetic moments under pressure", "method": {"name": "r²SCAN, from cells of slightly less and more volume with the shape and atoms relaxed, at 0 K", "program": "dft", "known_error": "In our tests of r²SCAN on three strongly magnetic metals, the net moment's fall with pressure was within 12% of the measured one in two of them, but three times too small in YFe₂, and in 29 crystals whose d ln m/d ln V was 1 or more, another meta-GGA found no magnetic order in half, and typically differed by a factor of two in the rest."}, "notes": ["The remaining notes are on the crystal's structure and ground state.", "r²SCAN puts the magnetic metals Cr, Fe and Co too low in energy beside many of their compounds, so one that has been made can seem unstable, most of all where that element is among its competing phases.", "r²SCAN can give a metal moments that are too large, or that the real one lacks, and can choose the wrong order."], "caution": "Some of these results are doubtful; see the notes after them.", "values": {"log_moment_slope_with_log_volume": 0.49, "hydrostatic_bulk_modulus_GPa": 182}, "structure": {"cell": {"a": 2.854, "c": 5.693}, "sites": [["Fe", "1a", 0, 0, 0], ["Fe", "2h", 0.5, 0.5, 0.2494], ["Ni", "1b", 0, 0, 0.5]], "relaxed_in": "r²SCAN", "starting_structure": "a calculated one from the Alexandria database"}, "ground_state": {"method": "r²SCAN", "program": "dft", "energy_above_hull_meV_per_atom": 27, "magnetic_order": "ferromagnetic"}, "notes_on_the_results": {"notes": ["With 2% less and more volume (steps of 0.02 in ln V), and the shape and atoms relaxed, in the same magnetic order, the pressure changes by +3.86 and −3.44 GPa, which is a bulk modulus of 182 GPa. Each 1% of volume changes a by 0.30% and c by 0.40%.", "The integral of the spin density's size, which is 2.57 μB per atom, changes by −0.93% when squeezed and by +1.01% when stretched, so d ln m/d ln V is 0.49. The net moment changes by −0.069 and +0.081 μB per formula unit.", "In this method a strain lowers the structure's energy, so it is mechanically unstable, and these results are for it with its symmetry kept."]}, "run_times": {"this_property": ["r²SCAN relaxation in a fixed cell, 7 runs (4 atoms, 4,536 k-points, spin-polarised): from 18 s to 33 s (both of those: 1 step) on 16 vCPUs (Intel Xeon), summing to 3.0 min."]}}